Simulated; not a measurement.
{"formula": "Sr3Rh2", "space_group": "Cmmm", "property": "relaxed structure and formation energy", "method": {"name": "r²SCAN", "program": "dft", "known_error": "On alloys and other crystals with few anions or none in our tests, it missed measured formation enthalpies by 0.05 eV per atom and volumes by 1.5% on average. Its competing phases and elements may have used any of our builds. Put on one zero, their energies agreed within 0.13 meV per atom in nine of ten, but about one magnetic run in fifty ended in another state."}, "notes": ["A learned potential took the relaxation's first steps, and DFT finished it. No distortion of lower symmetry was looked for, except any that an order of spins or orbitals brings, so the crystal may be unstable against one.", "The hull is built from a list of measured and predicted phases of these elements, in the same method. Most of those were relaxed by a learned potential and then loosely by DFT, which in a few left the potential's cell as it was.", "In our tests the cohesive energies of 22 transition metals missed by 0.4 eV per atom on average, and a compound carries its elements' errors in proportion.", "The states at the Fermi level are averaged over about 0.1 eV.", "A label such as Sr1 counts that element's sites, in the structure's order.", "The formation energy is relative to fcc Sr (ferromagnetic in r²SCAN, unlike the real metal; the moments lower that metal by about 8 meV per Sr atom) and fcc Rh.", "Our list of phases has no other structure of this formula, so none was compared."], "caution": "Some of these results are doubtful; see the notes after them.", "structure": {"cell": {"a": 4.528, "b": 15.235, "c": 4.704}, "sites": [["Sr", "2a", 0, 0, 0], ["Sr", "4j", 0, 0.3442, 0.5], ["Rh", "4i", 0, 0.2191, 0]], "relaxed_in": "r²SCAN", "before_relaxation": {"source": "a calculated one from the Alexandria database", "space_group": "Cmmm", "cell": {"a": 4.569, "b": 15.174, "c": 4.699}, "sites": [["Sr", "2a", 0, 0, 0], ["Sr", "4j", 0, 0.3449, 0.5], ["Rh", "4i", 0, 0.2168, 0]]}}, "values": {"formation_energy_eV_per_atom": -0.189, "energy_above_hull_meV_per_atom": 32, "cohesive_energy_eV_per_atom": 3.44, "band_gap_eV": 0.0, "states_at_fermi_level_per_eV_per_atom": 0.61, "unenhanced_sommerfeld_coefficient_mJ_per_K2_per_mol_of_atoms": 1.44, "density_g_per_cm3": 4.8, "volume_Å3_per_atom": 32.45, "magnetic_order": "ferromagnetic", "kind_of_order_is_decided_in_this_method": true, "net_moment_μB_per_formula_unit": 0.6, "dimensions_of_bonding": 3, "is_polar": false, "nearest_neighbours_Å": {"Rh–Rh": 2.45, "Sr–Rh": 3.03}, "neighbours": {"Sr1": "2 Rh at 3.34 Å (180° apart) and 8 Sr at 4.04 Å", "Sr2": "6 Rh (2 at 3.03 and 4 at 3.40 Å, the nearest two 102° apart) and 6 Sr (2 at 3.66 and 4 at 4.04 Å)", "Rh": "2 Rh at 2.45 Å (135° apart) and 7 Sr (2 at 3.03, 1 at 3.34 and 4 at 3.40 Å)"}, "lowest_mixture_of_other_formulas": [{"formula": "Sr5Rh2", "space_group": "C2/c", "share_of_atoms": 0.7, "formation_energy_eV_per_atom": -0.195, "structure_is_from": "Alexandria"}, {"formula": "SrRh2", "space_group": "Fd-3m", "share_of_atoms": 0.3, "formation_energy_eV_per_atom": -0.278, "structure_is_from": "the Materials Project"}], "energy_above_that_mixture_meV_per_atom": 32}, "notes_on_the_results": {"notes": ["The relaxed crystal is itself among the listed phases, one from Alexandria.", "DFT often gives a metal weak moments that the real one lacks, so this one's may not be real."]}, "run_times": {"relaxation_and_ground_state": ["The learned potential PET-MAD, first guess at the structure, which DFT may not use (5 atoms): 16 s on 4 vCPUs (AMD EPYC).", "r²SCAN single point, 18 runs: from 10 s (5 atoms, 216 k-points, light settings) to 70 s (10 atoms, 288 k-points, spin-polarised) on 4 vCPUs, summing to 7.0 min.", "r²SCAN single point, 2 runs (10 atoms, 144 k-points, spin-polarised, light settings): 6 to 7 s each on 16 vCPUs.", "r²SCAN relaxation (5 atoms, 280 k-points, spin-polarised, 5 steps): 35 s on 4 vCPUs (Intel Xeon 6975P-C).", "r²SCAN relaxation, 2 runs (10 atoms, 288 k-points, spin-polarised, 4 steps): 12 to 16 s each on 16 vCPUs (AMD EPYC).", "r²SCAN single point with band energies (5 atoms, 576 k-points, bands at 262 k-points, spin-polarised): 56 s on 4 vCPUs (Intel Xeon 6975P-C).", "Together these used 46 vCPU-minutes."]}}